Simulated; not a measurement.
{"formula": "Zr13Pt2", "space_group": "P-1", "property": "orbital make-up of the electronic states", "method": {"name": "r²SCAN, with Löwdin's projections of the states", "program": "our DFT code", "known_error": "In our tests on 61 crystals, our DFT code and VASP agreed within 0.05 eV on a centre and 1 point on a share nine times in ten, but another choice of orbitals often changes a share by 10 to 60% of itself, and typically moves a centre by 0.1 eV, or by 0.3 for an early metal's d and 0.7 for a metal's p."}, "notes": ["Our DFT code projects the states on free atoms' orbitals, made orthogonal by Löwdin's method, and our own script averages over energy, so counts and shares are approximate.", "A shell's centre is the mean energy of the middle 80% of its filled states, over all its element's atoms, and its marks are the means around their 10% and 90% points. Its count includes its share of the bonds, so a formally empty shell has one too.", "Energies are from the Fermi level, and states are counted down to −12 eV, or −17 for Zr 4d. A shell may have gaps between its marks, so its centre is a mean and needn't be a level. Weight in a distant band can pull a mark far out, and the centre too.", "Densities of states are of both spins, and are converged to about 5%, except beside narrow peaks and in dips. Those at the Fermi level are averaged over about 0.1 eV, so beside a steep edge they take in its tail.", "The rest of the states lies in shells that aren't named, such as most elements' outer s, or in no orbital, as between the atoms. Most metals' empty p shells aren't projected on, so their neighbours' counts and shares take in part of that weight.", "These states are calculated without spin–orbit coupling, which would split Pt 5d."], "structure": {"cell": {"a": 5.705, "b": 7.541, "c": 8.501, "alpha": 67.66, "beta": 78.91, "gamma": 82.21}, "sites": [["Zr", "1a", 0, 0, 0], ["Zr", "2i", 0.0522, 0.4266, 0.7115], ["Zr", "2i", 0.217, 0.1798, 0.2235], ["Zr", "2i", 0.2531, 0.5946, 0.9465], ["Zr", "2i", 0.2826, 0.9991, 0.6486], ["Zr", "2i", 0.4608, 0.3668, 0.4201], ["Zr", "2i", 0.486, 0.7908, 0.1402], ["Pt", "2i", 0.1405, 0.7814, 0.4294]], "relaxed_in": "r²SCAN", "starting_structure": "a calculated one from the Alexandria database"}, "values": {"filled_shells": {"Zr 4d": {"electrons_per_atom": 3.1, "centre_eV": -1.48, "lower_mark_eV": -3.6, "upper_mark_eV": -0.3}, "Pt 5d": {"electrons_per_atom": 8.8, "centre_eV": -4.18, "lower_mark_eV": -4.6, "upper_mark_eV": -2.7}}, "states_at_the_fermi_level_per_eV_per_atom": 1.0, "mean_states_per_eV_per_atom_in_ranges_from_the_fermi_level": {"−1.5 to 0 eV": 1.13, "−0.3 to 0 eV": 1.1, "0 to 0.3 eV": 1.04, "0 to 1.5 eV": 1.12}, "shares_at_the_fermi_level_percent": {"Zr 4d": 80, "Pt 5d": 3, "the rest": 17}, "states_at_the_fermi_level_per_eV_per_atom_of_its_element": {"Zr 4d": 0.93, "Pt 5d": 0.23}}, "ground_state": {"method": "r²SCAN", "program": "our DFT code", "energy_above_hull_meV_per_atom": 68, "magnetic_order": "none"}, "notes_on_the_results": {"notes": ["Within 1.5 eV of the Fermi level the density of states, per eV and atom and averaged over about 0.1 eV, is highest (1.27) at the upper end of that range. Within 1.5 eV of the Fermi level it is lowest (1.00) at the Fermi level."]}, "run_times": {"this_property": ["Our DFT code, r²SCAN single point with density of states (15 atoms, 175 k-points, 1,080-point k-mesh for the density of states): 3.1 min on 16 vCPUs (Intel Xeon)."]}}